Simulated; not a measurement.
{"formula": "PbPtPuO6", "space_group": "P-31c", "property": "electric field gradients and quadrupole couplings", "method": {"name": "r²SCAN", "program": "dft", "known_error": "In our tests on 74 crystals, 83 quadrupole couplings of various elements lay typically 10% from the measured ones, and within 25% four times in five, though small ones can be far off."}, "notes": ["The gradients are for atoms at rest. Vzz is the tensor's principal value of largest size. A coupling is the size of eQVzz/h, for the isotope's tabulated quadrupole moment Q (Stone, IAEA, INDC(NDS)-0833, 2021). The gradients are calculated with harder PAW data than usual, which can change the gradients at elements other than Pu by about a tenth.", "Spin–orbit coupling is left out, which can move the gradients at and beside Pb, Pt and Pu. In our tests it moved some heavy elements' by next to nothing, and Bi's in Bi₂Se₃ by over half.", "The remaining notes are on the crystal's structure and ground state.", "Where empty 5f levels set the gap, that in r²SCAN can be far narrower than a hybrid functional's, and we haven't tested it against measurement."], "structure": {"cell": {"a": 5.29, "c": 11.11}, "sites": [["Pb", "2b", 0, 0, 0], ["Pt", "2c", "1/3", "2/3", 0.25], ["Pu", "2d", "2/3", "1/3", 0.25], ["O", "12i", 0.0067, 0.362, 0.1482]], "relaxed_in": "r²SCAN", "starting_structure": "a calculated one from the Alexandria database"}, "values": {"sites": {"Pb": {"Vzz_1e21_V_per_m2": -12.2, "asymmetry": 0.0}, "Pt": {"Vzz_1e21_V_per_m2": null}, "Pu": {"Vzz_1e21_V_per_m2": 16.7, "asymmetry": 0.0, "Vzz_axis": "along c"}, "O": {"Vzz_1e21_V_per_m2": 10.2, "asymmetry": 0.75, "isotope": "17O", "quadrupole_coupling_size_MHz": 6.32, "highest_NQR_line_MHz": 1.74}}}, "ground_state": {"method": "r²SCAN", "program": "dft", "energy_above_hull_meV_per_atom": 182, "magnetic_order": "none"}, "notes_on_the_results": {"notes": ["In 10²¹ V/m², Vzz comes out as −4.77 (asymmetry 0.00) at Pt. That isn't given as a value, since it's what is left of large parts that cancel, on which our codes have disagreed."]}, "run_times": {"this_property": ["r²SCAN single point with electric field gradients (18 atoms, 196 k-points, 800 eV cutoff): 58 s on 4 vCPUs (Intel Xeon)."]}}